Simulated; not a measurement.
{"formula": "CaAlB14", "space_group": "Imma", "property": "optical response and colour of a metal", "method": {"name": "r²SCAN", "program": "dft", "known_error": "In our tests on 21 metals, its reflectance near 633 nm missed the measured one by 4 percentage points in the median, but by 19 to 28 in copper, TiN and AuAl₂, and in an earlier test by 38 in VN."}, "notes": ["The spectrum is that of independent particles, without local fields or spin–orbit coupling. The free electrons' damping isn't calculated, but taken as 0.1 eV. The transitions between bands are smeared by 0.1 eV, and their lifetimes, which would smooth peaks and dips, are left out.", "A reflectance is a flat surface's at normal incidence, and the colour is that of its mirror reflection in daylight. They and ε are means over polarisations. The film is free-standing and has that mean ε, and the sunlight is AM1.5G. The sphere is far smaller than the wavelength, and a value for a range is a mean over photon energy.", "The lowest plasmon is taken as the first energy at which ε₁ rises through zero with an ε₂ under 2, or under 5 if that zero is sharp. The strongest peak of energy loss can lie far higher."], "structure": {"cell": {"a": 5.892, "b": 10.457, "c": 8.256}, "sites": [["Ca", "4e", 0, 0.25, 0.6474], ["Al", "4c", 0.25, 0.25, 0.25], ["B", "8h", 0, 0.089, 0.1667], ["B", "8h", 0, 0.145, 0.3734], ["B", "8h", 0, 0.1664, 0.9643], ["B", "16j", 0.1626, 0.0597, 0.8383], ["B", "16j", 0.2479, 0.0796, 0.0475]], "relaxed_in": "r²SCAN", "starting_structure": "a calculated one from the Alexandria database"}, "values": {"unscreened_plasma_energy_of_free_electrons_eV": 2.62, "least_unscreened_plasma_energy_over_polarisations_eV": 2.12, "polarisation_of_plasmon_and_onset": "along b", "lowest_plasmon_eV": 0.92, "interband_onset_eV": null, "width_of_clear_window_above_plasmon_eV": 0.0, "reflectance_percent": {"450 nm": 26, "550 nm": 22, "633 nm": 20, "650 nm": 20}, "permittivity_at_633_nm": {"ε1": 5.9, "ε2": 2.3}, "interband_ε2": {"0.5 eV": 4.2, "0.75 eV": 4.2, "1 eV": 8.3, "1.25 eV": 15, "1.5 eV": 4.1, "2 eV": 2.2, "3 eV": 2.6, "5 eV": 9.6}, "colour_CIELAB": {"L*": 54, "a*": 1, "b*": -7, "C*": 7}, "sunlight_absorbed_by_an_opaque_piece_percent": 70, "daylight_through_a_10_nm_film_percent": 74, "width_of_hyperbolic_range_eV": 0.26, "absorption_of_a_small_sphere_in_water_um2_per_um3": {"400 to 700 nm": 4.2, "700 to 1350 nm": 9.3}, "mean_interband_ε2_from_800_to_2500_nm": 7.5}, "ground_state": {"method": "r²SCAN", "program": "dft", "energy_above_hull_meV_per_atom": 48, "magnetic_order": "none"}, "notes_on_the_results": {"notes": ["The free electrons' plasma energy is 2.62 eV (2.1 along a, 3.0 along b and 2.6 along c). The plasmon is given for light polarised along b, where the crystal conducts best. With the transitions between bands, the lowest plasmon lies at 0.92 eV, where that polarisation's ε₁ rises through zero and ε₂, with the free electrons' part, is 2.6. With such a loss a zero counts only if its width is under a fifth of its energy, and this one's width is 0.13 eV, which depends on the assumed damping. By axis, the lowest plasmons are: 1.50 eV (a zero at 0.53 eV is too damped) along a, 0.92 eV along b and none under 8 eV (a zero at 0.62 eV is too damped) along c.", "Up to 8 eV, the mean ε₂ of the transitions between bands has local peaks of 14 at 1.2 eV and 15 at 6.3 eV. For light polarised along b, the ε₂ of the transitions between bands is already over 1 at 0.3 eV, the lowest energy that is looked at, so no onset is given. It is over 1 at the plasmon, so no clear window, in which it would stay under 1, opens there.", "At 633 nm, depending on the polarisation, it reflects 20% along a, 21% along b and 19% along c, a contrast of 2 points.", "Between 0.5 and 5 eV, a small sphere of it in water absorbs with its most prominent peak at 1.47 eV, where its cross-section for each volume is 21 μm² per μm³ and ε is −1.1 + 4.0i for the polarisation that absorbs most. The sphere's plasmon needs ε₁ near −3.5 and a small ε₂.", "From 0.59 eV to 0.85 eV the crystal is hyperbolic: ε₁ is negative for one polarisation and positive for another, and in both larger in size than ε₂. The loss matters least at 0.74 eV, where ε is 9.4 + 3.8i along a, −9.1 + 3.7i along b and 4.9 + 9.8i along c. Its lower end is set by the positive ε₁, and just beyond it ε is 2.9 + 3.3i along a. Its upper end is set by the negative ε₁, and just beyond it ε is −2.5 + 2.7i along b.", "The remaining notes are on the crystal's structure and ground state.", "The ground state's Fermi level lies about 1.2 eV above a gap of about 1.3 eV, with 2 electrons between them for every 32 atoms."]}, "run_times": {"this_property": ["r²SCAN single point with independent-particle optics (32 atoms, 288 k-points, 144-point k-mesh for the optics, 159 bands, k·p interpolation between the k-points): 40 s on 16 vCPUs (AMD EPYC)."]}}